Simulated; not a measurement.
{"formula": "Ca3ZrRh4", "space_group": "P4/mmm", "property": "orbital make-up of the electronic states", "method": {"name": "r²SCAN, with Löwdin's projections of the states", "program": "our DFT code", "known_error": "In our tests on 61 crystals, our DFT code and VASP agreed within 0.05 eV on a centre and 1 point on a share nine times in ten, but another choice of orbitals often changes a share by 10 to 60% of itself, and typically moves a centre by 0.1 eV, or by 0.3 for an early metal's d and 0.7 for a metal's p."}, "notes": ["Our DFT code projects the states on free atoms' orbitals, made orthogonal by Löwdin's method, and our own script averages over energy, so counts and shares are approximate.", "A shell's centre is the mean energy of the middle 80% of its filled states, over all its element's atoms, and its marks are the means around their 10% and 90% points. Its count includes its share of the bonds, so a formally empty shell has one too.", "Energies are from the Fermi level, and states are counted down to −12 eV, or −17 for Zr 4d. A shell may have gaps between its marks, so its centre is a mean and needn't be a level. Weight in a distant band can pull a mark far out, and the centre too.", "Densities of states are of both spins, and are converged to about 5%, except beside narrow peaks and in dips. Those at the Fermi level are averaged over about 0.1 eV, so beside a steep edge they take in its tail.", "The rest of the states lies in shells that aren't named, such as most elements' outer s, or in no orbital, as between the atoms. Most metals' empty p shells aren't projected on, so their neighbours' counts and shares take in part of that weight.", "The empty d shell of Ca is projected on for the shares, and not for the counts.", "The d shell of Ca is wide enough to take in part of the neighbours' states, so its weight at the Fermi level can be too high."], "structure": {"cell": {"a": 3.323, "c": 13.844}, "sites": [["Ca", "1a", 0, 0, 0], ["Ca", "2g", 0, 0, 0.2499], ["Zr", "1b", 0, 0, 0.5], ["Rh", "2h", 0.5, 0.5, 0.1266], ["Rh", "2h", 0.5, 0.5, 0.3933]], "relaxed_in": "r²SCAN", "starting_structure": "a calculated one from the Alexandria database"}, "values": {"filled_shells": {"Zr 4d": {"electrons_per_atom": 2.9, "centre_eV": -2.86, "lower_mark_eV": -4.0, "upper_mark_eV": -0.7}, "Rh 4d": {"electrons_per_atom": 8.7, "centre_eV": -1.92, "lower_mark_eV": -3.3, "upper_mark_eV": -0.9}}, "states_at_the_fermi_level_per_eV_per_atom": 0.38, "mean_states_per_eV_per_atom_in_ranges_from_the_fermi_level": {"−1.5 to 0 eV": 1.22, "−0.3 to 0 eV": 0.48, "0 to 0.3 eV": 0.34, "0 to 1.5 eV": 0.46}, "shares_at_the_fermi_level_percent": {"Rh 4d": 46, "Ca 3d": 16, "Zr 4d": 11, "the rest": 28}, "states_at_the_fermi_level_per_eV_per_atom_of_its_element": {"Ca 3d": 0.16, "Zr 4d": 0.34, "Rh 4d": 0.35}}, "ground_state": {"method": "r²SCAN", "program": "our DFT code", "energy_above_hull_meV_per_atom": 59, "magnetic_order": "none"}, "notes_on_the_results": {"notes": ["Within 1.5 eV of the Fermi level the density of states, per eV and atom and averaged over about 0.1 eV, is highest (2.50) at −1.45 eV. Within 1.5 eV of the Fermi level it is lowest (0.33) at +0.10 eV."]}, "run_times": {"this_property": ["Our DFT code, r²SCAN single point with density of states, 2 runs (8 atoms, 363 k-points, 2,000-point k-mesh for the density of states): 12 to 13 s each on 16 vCPUs (AMD EPYC).", "Of these, the runs added for the analysis of the shells (methods run: r²SCAN) used 3.2 vCPU-minutes.", "Of these, the runs added for the analysis of the Fermi level (methods run: r²SCAN) used 3.5 vCPU-minutes.", "A calculation may also rest on runs that weren't added for it."]}}